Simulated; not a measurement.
{"formula": "BaNiS2", "space_group": "P4/nmm", "property": "vacancy", "of": {"defect": "Ba vacancy", "charge": 0}, "method": {"name": "r²SCAN supercell, relaxed in a fixed cell", "program": "dft", "known_error": "In 25 pure metals the vacancy's energy was 0.3 eV from the measured one on average and up to 1.1 eV off; no alloy or metallic compound was checked, and of magnetic compounds only two oxides, whose O vacancies were 0.3 and 0.9 eV too high."}, "notes": ["It is in an antiferromagnetic supercell of 64 atoms that repeats every 12.6 Å.", "In the compound the chemical potential of Ba is at most its element's, and wherever it is lower, the vacancy costs less by as much.", "The remaining notes are on the crystal's structure and ground state.", "Without a U, r²SCAN can turn an insulating sulfide or selenide with moments into a metal, as r²SCAN did GaV₄S₈ in our tests, though most such metals had no gap in HSE06 either.", "r²SCAN can give a metal moments that are too large, or that the real one lacks, and can choose the wrong order."], "caution": "The crystal's structure or ground state is in some doubt; see the notes after the results.", "values": {"formation_energy_with_its_atom_put_in_its_element_eV": 6.26, "the_same_with_no_atom_moved_eV": 6.59, "element_as": "bcc Ba (space group Im-3m)", "change_of_net_moment_muB": 0.3}, "structure": {"origin_choice": 2, "cell": {"a": 4.489, "c": 8.887}, "sites": [["Ba", "2c", 0.25, 0.25, 0.3044], ["Ni", "2c", 0.25, 0.25, 0.9168], ["S", "2a", 0.75, 0.25, 0], ["S", "2c", 0.25, 0.25, 0.6579]], "relaxed_in": "r²SCAN", "starting_structure": "a measured one from the Crystallography Open Database"}, "ground_state": {"method": "r²SCAN", "program": "dft", "energy_above_hull_meV_per_atom": 22, "magnetic_order": "antiferromagnetic"}, "notes_on_the_results": {"notes": ["Relaxing moves the nearest atoms: 9 S by 0.06 Å outwards on average; 5 Ni by 0.04 Å inwards on average.", "A learned potential (PET-OMat) gave DFT its first guess, and found no other low minimum by pushing the atoms around this vacancy.", "The remaining notes are on the crystal's structure and ground state.", "In its magnetic order, a distortion strains the crystal by up to 0.3%, which is averaged out in the structure that is given."]}, "run_times": {"this_property": ["The learned potential PET-OMat, relaxations of a supercell with a vacancy (63 atoms, 1 defect position): 40 s on 16 vCPUs (AMD EPYC).", "r²SCAN relaxation in a fixed cell, 2 runs (16 k-points, spin-polarised, 4 steps): 83 s (64 atoms) and 91 s (63 atoms) on 16 vCPUs (AMD EPYC).", "r²SCAN single point, 3 runs (spin-polarised): from 33 s (16 atoms, 500 k-points) to 5.7 min (63 atoms, 5×5×5 k-mesh) on 16 vCPUs (AMD EPYC), summing to 7.6 min.", "r²SCAN single point (16 atoms, 64 k-points, spin-polarised): 32 s on 4 vCPUs (AMD EPYC).", "Together these used 3.0 vCPU-hours.", "Its runs, timed or not, include those on the perfect crystal, but not any shared ones behind its element's energy."]}}